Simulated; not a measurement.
{"formula": "MgGaAlSe4", "space_group": "I-4", "property": "Raman spectrum", "method": {"name": "harmonic modes at Γ, from force constants by displacements in r²SCAN+rVV10, and Born charges and Raman tensors by perturbation theory in r²SCAN, with Placzek's formula for a powder's areas at 532 nm and 300 K, off resonance", "program": "The DFT code, with our own scripts for the modes, their symmetries and their areas", "known_error": "In our tests on 40 insulators, half of 110 measured Raman lines were met within 1.4%, and nine in ten within 7%; the line of largest area was the one that is measured strongest in 8 of 10 crystals (whose spectra we took from memory), and no efficiency was set against a measured one."}, "notes": ["Strongest means of largest area. Widths aren't calculated, and a narrow line may stand taller.", "Only a few kinds of bond are examined in naming a mode's motion, so it may also stretch others.", "Stability away from Γ wasn't calculated.", "The remaining notes are on the crystal's structure and ground state.", "The gap in r²SCAN+rVV10 is typically 20 to 30% too narrow, by our tests."], "caution": "Some of these results are doubtful; see the notes after them.", "values": {"lines_allowed_by_symmetry": 13, "strongest_line_cm-1": 132, "strongest_line_percent_of_area": 61, "strongest_line_efficiency_1e-9_per_cm_per_sr": 1500, "total_efficiency_1e-9_per_cm_per_sr": 2400, "lines": [{"frequency_cm-1": 83, "symmetry": "E", "area_percent_of_strongest": 9, "kinetic_energy_and_motion": "Se 82%"}, {"frequency_cm-1": 114, "symmetry": "B", "area_percent_of_strongest": 7, "kinetic_energy_and_motion": "Se 66%, Ga 19%"}, {"frequency_cm-1": 118, "symmetry": "E", "area_percent_of_strongest": 13, "kinetic_energy_and_motion": "Se 68%, Ga 20%"}, {"frequency_cm-1": 123, "symmetry": "B", "area_percent_of_strongest": 6, "kinetic_energy_and_motion": "Se 67%, Ga 15%"}, {"frequency_cm-1": 132, "symmetry": "A", "area_percent_of_strongest": 100, "kinetic_energy_and_motion": "Se 100%"}, {"frequency_cm-1": 182, "symmetry": "A", "area_percent_of_strongest": 18, "kinetic_energy_and_motion": "Se 100%"}, {"frequency_cm-1": 209, "symmetry": "A", "area_percent_of_strongest": 4, "kinetic_energy_and_motion": "Se 100%"}, {"frequency_cm-1": 225, "symmetry": "B", "area_percent_of_strongest": 4, "kinetic_energy_and_motion": "Se 52%, Ga 48%; stretches Ga–Se"}, {"frequency_cm-1": 249, "symmetry": "E", "area_percent_of_strongest": "<1", "kinetic_energy_and_motion": "Ga 56%, Se 43%; stretches Ga–Se"}, {"frequency_cm-1": 280, "symmetry": "E", "area_percent_of_strongest": "<1", "kinetic_energy_and_motion": "Mg 81%, Se 18%"}, {"frequency_cm-1": 284, "symmetry": "B", "area_percent_of_strongest": 1, "kinetic_energy_and_motion": "Mg 69%, Se 29%"}, {"frequency_cm-1": 350, "symmetry": "E", "area_percent_of_strongest": "<1", "kinetic_energy_and_motion": "Al 81%, Se 16%; stretches Al–Se"}, {"frequency_cm-1": 369, "symmetry": "B", "area_percent_of_strongest": "<1", "kinetic_energy_and_motion": "Al 81%; stretches Al–Se"}], "optical_modes_by_where_symmetry_allows_them": {"Raman": "3A", "Raman and infrared": "5B + 5E"}, "mean_electronic_permittivity": 5.41}, "structure": {"cell": {"a": 5.734, "c": 10.713}, "sites": [["Mg", "2a", 0, 0, 0], ["Ga", "2c", 0, 0.5, 0.25], ["Al", "2b", 0, 0, 0.5], ["Se", "8g", 0.2318, 0.2414, 0.6338]], "relaxed_in": "r²SCAN+rVV10", "starting_structure": "a calculated one from the Open Quantum Materials Database"}, "ground_state": {"method": "r²SCAN+rVV10", "program": "dft", "energy_above_hull_meV_per_atom": 1, "magnetic_order": "none"}, "notes_on_the_results": {"notes": ["In the vibration at 132 cm⁻¹, with the largest move of an atom taken as 0.1 Å, the first-order changes of length include +0.02 Å for Al–Se (2.40 Å long), +0.04 Å for Ga–Se (2.41 Å long) and +0.05 Å for Mg–Se (2.57 Å long).", "With a least direct gap of only 2.92 eV in r²SCAN+rVV10, the Raman strengths are rough, and in our test a gap of 1.2 eV gave ZnO the wrong strongest line. They grow fast as a gap narrows, so any error in the gap shows in them, and a laser of 2.33 eV that is near the real gap, or above it, gives other strengths, by resonance.", "Polar modes are given at their transverse frequencies, with only the Raman area that is scattered within about 15 cm⁻¹ of those. Their longitudinal and oblique waves scatter at other frequencies, up to 398 cm⁻¹, and are left out of the lines, the total and the shares."]}, "run_times": {"this_property": ["r²SCAN+rVV10 finite-difference Γ-point phonons with their ground state (7 atoms, 5×5×5 k-mesh): 96 s on 16 vCPUs (Intel Xeon).", "r²SCAN DFPT permittivity and Born charges with their ground state (7 atoms, 5×5×5 k-mesh, further k-points of its own for the field's response): 21 s on 16 vCPUs (Intel Xeon).", "r²SCAN DFPT Raman tensors and χ⁽²⁾ with their ground state (7 atoms, 4×4×4 k-mesh, 6×6×6 k-mesh for the density and further k-points of its own for the field's response): 65 s on 16 vCPUs (AMD EPYC).", "Together these used 49 vCPU-minutes."]}}